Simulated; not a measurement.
{"formula": "Sc6Ir2O", "space_group": "P2_1/c", "property": "relaxed structure and formation energy", "method": {"name": "r²SCAN", "program": "dft", "known_error": "On alloys and other crystals with few anions or none in our tests, it missed measured formation enthalpies by 0.05 eV per atom and volumes by 1.5% on average. Its competing phases and elements may have used one too. Put on one zero, their energies agreed within 0.13 meV per atom in nine of ten, but about one magnetic run in fifty ended in another state."}, "notes": ["A learned potential took the relaxation's first steps, and DFT finished it. No distortion of lower symmetry was looked for, except any that an order of spins or orbitals brings, so the crystal may be unstable against one.", "The values with spin–orbit coupling rest on a further run, with no atom moved. All the others leave it out.", "The hull is built from a list of measured and predicted phases of these elements, in the same method. Most of those were relaxed by a learned potential and then loosely by DFT, which in a few left the potential's cell as it was.", "In our tests the cohesive energies of 22 transition metals missed by 0.4 eV per atom on average, and a compound carries its elements' errors in proportion.", "The states at the Fermi level are averaged over about 0.1 eV.", "A label such as Sc1 counts that element's sites, in the structure's order.", "The formation energy is relative to hcp Sc (ferromagnetic in r²SCAN, unlike the real metal; the moments lower it by about 40 meV per atom), fcc Ir and O₂ molecules.", "Our list of phases has no other structure of this formula, so none was compared."], "values": {"formation_energy_eV_per_atom": -1.295, "energy_above_hull_meV_per_atom": 35, "cohesive_energy_eV_per_atom": 5.88, "band_gap_eV": 0.0, "states_at_fermi_level_per_eV_per_atom": 0.72, "unenhanced_sommerfeld_coefficient_mJ_per_K2_per_mol_of_atoms": 1.7, "density_g_per_cm3": 6.65, "volume_Å3_per_atom": 18.58, "magnetic_order": "none", "formation_energy_with_spin_orbit_eV_per_atom": -1.295, "band_gap_with_spin_orbit_eV": 0.0, "states_at_fermi_level_with_spin_orbit_per_eV_per_atom": 0.65, "dimensions_of_bonding": 3, "is_polar": false, "nearest_neighbours_Å": {"Sc–O": 2.19, "Sc–Ir": 2.6}, "neighbours": {"Sc1": "1 O at 2.19 Å, 2 Ir at 2.60 and 2.71 Å and 8 Sc at 3.10 to 3.34 Å", "Sc2": "1 O at 2.33 Å, 3 Ir (1 at 2.65, 1 at 2.89 and 1 at 2.94 Å) and 10 Sc at 3.16 to 3.48 Å", "Sc3": "1 O at 2.25 Å, 3 Ir (1 at 2.62 and 2 at 2.89 Å) and 10 Sc at 3.10 to 3.44 Å", "Ir": "8 Sc at 2.60 to 2.94 Å", "O": "6 Sc (2 at 2.19, 2 at 2.25 and 2 at 2.33 Å) [OSc₆ octahedron]"}, "lowest_mixture_of_other_formulas": [{"formula": "Sc11Ir4", "space_group": "Fm-3m", "share_of_atoms": 0.794, "formation_energy_eV_per_atom": -0.746, "structure_is_from": "the Materials Project"}, {"formula": "Sc2O3", "space_group": "Ia-3", "share_of_atoms": 0.185, "formation_energy_eV_per_atom": -3.857, "structure_is_from": "the Materials Project"}, {"formula": "ScIr", "space_group": "Pm-3m", "share_of_atoms": 0.021, "formation_energy_eV_per_atom": -1.122, "structure_is_from": "the Materials Project"}], "energy_above_that_mixture_meV_per_atom": 35}, "structure": {"cell": {"a": 6.105, "b": 6.496, "c": 10.368, "beta": 125.57}, "sites": [["Sc", "4e", 0.1594, 0.0332, 0.2503], ["Sc", "4e", 0.2349, 0.6932, 0.0508], ["Sc", "4e", 0.3563, 0.1815, 0.05], ["Ir", "4e", 0.2694, 0.0791, 0.7519], ["O", "2a", 0, 0, 0]], "relaxed_in": "r²SCAN", "before_relaxation": {"source": "a calculated one from the Alexandria database", "space_group": "P2_1/c", "cell": {"a": 6.119, "b": 6.497, "c": 10.443, "beta": 125.32}, "sites": [["Sc", "4e", 0.1581, 0.0311, 0.2496], ["Sc", "4e", 0.2366, 0.6941, 0.0504], ["Sc", "4e", 0.3562, 0.184, 0.0496], ["Ir", "4e", 0.2715, 0.0791, 0.7521], ["O", "2a", 0, 0, 0]]}}, "notes_on_the_results": {"notes": ["The relaxed crystal is itself among the listed phases, one from Alexandria.", "No lower state came from starting with parallel or opposed spins."]}, "run_times": {"relaxation_and_ground_state": ["The learned potential PET-MAD, first guess at the structure, which DFT may not use (18 atoms): 12 s on 4 vCPUs (Intel Xeon).", "r²SCAN single point, 8 runs (18 atoms): from 16 s (96 k-points, light settings) to 85 s (96 k-points, spin-polarised, light settings) on 4 vCPUs, summing to 6.2 min.", "r²SCAN single point, 6 runs (18 atoms, 96 k-points, spin-polarised, light settings): 21 to 51 s each on 16 vCPUs, summing to 3.2 min.", "r²SCAN relaxation (18 atoms, 120 k-points, 8 steps): 42 s on 16 vCPUs (Intel Xeon).", "r²SCAN single point with band energies (18 atoms, 140 k-points, bands at 209 k-points): 84 s on 16 vCPUs (Intel Xeon).", "r²SCAN single point with density of states (18 atoms, 60 k-points, 480-point k-mesh for the density of states): 20 s on 16 vCPUs (Intel Xeon).", "r²SCAN+SOC single point with density of states (18 atoms, 60 k-points, 480-point k-mesh for the density of states): 2.6 min on 16 vCPUs (Intel Xeon).", "Together these used 2.6 vCPU-hours."]}}